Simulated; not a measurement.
{"material": "amorphous SiO₂/largely crystalline HfO₂ with an oxide layer of 75% Ga and 25% Mo", "family": "dipole layers between amorphous silica and largely crystalline hafnia", "design": {"dopant": "Mo", "codopant": "Ga", "share": 75}, "added_cations_1e14_per_cm2": {"Ga": 5.44, "Mo": 1.81}, "method": "Learned potentials made this structure. NEP89 quenched the two films, and PET-MAD relaxed them, and then, with every mass set to 25 u, melted the middle of the stack at 5000 K, held it at 3200 K for 4.5 ps, cooled it to 1400 K in 9 ps and then to 100 K, and relaxed it. r²SCAN at 500 eV (PAW, Γ point, dipole correction) then relaxed it for up to 12 steps, towards 0.12 eV/Å. Atoms tagged 0 stayed where the potentials put them, and those tagged 2 moved as one body. The undoped stacks' and crystalline oxides' values were calculated beforehand in the DFT code, with the same PAW files. A threshold shift is the vacuum step of a blank, which is the same stack with a layer of HfO₂, less this stack's.", "check_against_measurements": "This method missed its check: for six elements, differences between mean shifts were 0.32 V off, where 0.25 was allowed and predicting no change gives 0.44. That supports a large change's direction, and not its size. The other quantities are unchecked. No measured shift was compared for Ga. No measured shift was compared for Mo.", "limits": "There is no silicon channel, gate metal or fixed charge, and the layer was put at the interface by hand. The potentials have no explicit long-range electrostatics. PET-MAD's energies favour large dipoles more than r²SCAN's do, so it probably exaggerates differences between layers. The slab's free faces can set its gap. The melt's height is fixed by an assumed volume for each oxide, which the added thickness mostly repeats.", "note": "This is one small glass. Its step scatters from glass to glass by 0.6 to 1.2 V, depending on the layer, so only the mean of many is a prediction. A state's shares are as the DFT code divides it among the atoms, and another division would give other shares.", "zero_of_the_shifts": "The blank only adds HfO₂ to HfO₂, which should shift nothing, yet its vacuum step lies 0.26 ± 0.05 V from that of the stack with no layer, for an unknown cause. So the zero of these shifts is unsure by about that much, and those from the blank were mostly more negative than the measured ones.", "threshold_shift_of_all_cells_V": {"mean": 0.204, "standard_error": 0.068, "cells": 126, "mean_from_the_stack_with_no_layer": 0.467}, "r2SCAN": {"vacuum_step_hafnia_less_silica_eV": -2.47, "slab_gap_eV": 1.257, "highest_filled_state_shares": {"O": 0.94, "Si": 0.01, "Hf": 0.0, "Mo": 0.0, "Ga": 0.05}, "lowest_empty_state_shares": {"O": 0.37, "Si": 0.0, "Hf": 0.05, "Mo": 0.58, "Ga": 0.0}, "threshold_shift_V": 0.852, "largest_force_left_eV_per_angstrom": 0.194, "dopants": {"Ga": {"effective_coordination_number": 3.56, "oxygen_bond_angstrom": 1.828, "share_of_its_oxygens_on_Si": 0.47, "share_of_its_oxygens_on_Hf": 0.42}, "Mo": {"effective_coordination_number": 4.73, "oxygen_bond_angstrom": 1.834, "share_of_its_oxygens_on_Si": 0.0, "share_of_its_oxygens_on_Hf": 0.8}}, "Si_O_Si_bridges": 41, "oxygens_on_one_Si": 14, "O_O_bonds": 0}, "structure_from_the_learned_potentials": {"cell_angstrom": [10.5, 10.5, 30.0], "elements": "O O O O O O Si Si O Si Si O Si Si O O O Si O O O O O Si O Si O O O O O O Si O O Si Si Si O Si O O O O Si O O O Si O O Si Si Si O Si O O O Si O Si O O O Si O O O Si O O O Hf O Hf O O Hf O O O O O Hf Hf O O O O O O Hf O Hf O O O O Hf O O O O O O Hf Hf Hf Hf O O Hf O O O Hf Hf O O O Hf O O O Hf Hf Hf O Hf O O O Hf Hf O O Hf O O O O O Hf O Mo O O O O Ga O O Ga O Ga O Ga O O O O Ga Ga O O Mo", "tags": "01001011010111000000111110000110010111011001010100001110001000111111111121122112221212221211211211112221111212112222212221212222212112111211211111111111111111111111111", "positions_angstrom": [[6.141, 8.973, 7.795], [1.14, 2.763, 12.792], [9.391, 1.949, 9.554], [10.166, 5.298, 6.749], [6.306, 5.095, 11.258], [6.963, 2.756, 8.907], [8.356, 3.201, 9.714], [2.914, 2.834, 15.654], [1.742, 6.793, 5.976], [4.898, 8.912, 10.91], [8.683, 5.002, 7.355], [8.863, 0.345, 11.618], [8.868, 3.914, 12.745], [3.906, 9.838, 13.496], [5.403, 3.307, 6.949], [3.148, 7.397, 8.153], [1.824, 9.548, 8.478], [3.17, 6.574, 6.749], [3.683, 3.306, 8.927], [4.172, 9.455, 9.544], [6.14, 9.722, 11.46], [0.184, 0.618, 14.21], [8.514, 7.923, 11.867], [3.147, 3.82, 10.39], [5.324, 7.4, 10.538], [0.199, 6.823, 6.499], [8.494, 9.266, 7.071], [4.538, 7.1, 6.02], [6.724, 8.22, 5.499], [3.632, 2.77, 11.488], [10.117, 4.863, 12.305], [7.877, 6.436, 7.133], [0.592, 8.653, 9.065], [1.561, 4.061, 10.605], [10.077, 9.801, 9.548], [9.036, 0.429, 10.039], [0.939, 9.673, 14.372], [3.5, 7.522, 16.076], [7.638, 0.006, 9.309], [6.181, 4.618, 12.807], [6.778, 9.501, 16.971], [3.407, 5.007, 7.0], [8.854, 4.558, 8.928], [0.86, 7.768, 10.394], [5.357, 8.448, 6.438], [7.665, 4.742, 13.462], [4.016, 9.436, 6.78], [5.802, 3.039, 12.87], [8.147, 7.855, 6.289], [7.968, 3.675, 6.669], [6.979, 1.038, 6.962], [7.304, 10.127, 7.782], [4.34, 2.34, 12.869], [5.221, 5.84, 10.347], [5.106, 5.538, 13.574], [4.506, 4.257, 7.916], [0.11, 7.644, 7.901], [5.345, 5.358, 8.829], [2.24, 6.681, 16.606], [3.329, 9.028, 8.228], [9.567, 7.525, 5.521], [6.842, 2.643, 7.297], [8.278, 3.349, 11.33], [1.307, 2.757, 15.376], [3.868, 8.801, 12.211], [0.381, 2.213, 14.128], [2.042, 5.316, 12.975], [4.363, 0.755, 12.837], [3.754, 5.298, 10.784], [1.128, 4.272, 12.17], [2.492, 10.138, 14.214], [3.629, 2.906, 14.203], [10.235, 3.518, 24.499], [3.251, 9.159, 19.101], [1.198, 0.121, 18.854], [10.234, 10.208, 22.973], [4.984, 9.09, 22.686], [9.453, 8.333, 18.153], [4.952, 6.602, 20.326], [4.983, 6.368, 22.487], [4.984, 3.838, 22.677], [6.732, 3.519, 24.496], [3.309, 2.496, 20.786], [8.484, 9.093, 22.681], [4.983, 1.399, 20.367], [6.734, 4.957, 22.967], [10.236, 6.324, 24.439], [10.232, 1.075, 24.45], [6.7, 2.502, 20.715], [1.483, 9.088, 22.682], [1.708, 3.14, 18.964], [3.136, 5.235, 20.679], [1.483, 7.616, 24.07], [4.903, 6.788, 16.368], [4.715, 0.104, 16.444], [8.485, 3.843, 22.684], [10.258, 5.23, 20.866], [3.488, 4.057, 16.57], [6.722, 4.432, 17.01], [6.679, 9.339, 19.035], [4.992, 1.117, 22.489], [8.484, 6.37, 22.484], [3.231, 8.764, 24.501], [10.193, 7.889, 20.579], [6.715, 5.26, 20.795], [7.072, 7.76, 20.205], [6.73, 3.93, 19.151], [1.484, 2.369, 24.075], [8.582, 6.485, 20.405], [4.983, 7.617, 24.073], [3.173, 7.71, 20.536], [8.596, 10.361, 19.101], [10.236, 4.955, 22.967], [3.234, 6.321, 24.442], [1.488, 6.365, 22.484], [10.232, 8.765, 24.497], [3.234, 10.202, 22.972], [0.381, 7.287, 16.883], [6.733, 6.325, 24.441], [6.734, 8.766, 24.499], [8.485, 1.123, 22.489], [1.553, 1.553, 20.39], [1.486, 3.836, 22.68], [1.417, 8.204, 18.816], [3.235, 3.516, 24.498], [3.235, 4.954, 22.968], [8.483, 7.62, 24.069], [4.985, 2.371, 24.071], [3.236, 1.074, 24.442], [8.468, 1.457, 20.402], [1.48, 1.116, 22.492], [5.004, 8.125, 18.994], [7.868, 9.925, 14.102], [6.734, 10.208, 22.974], [10.269, 3.948, 18.84], [10.262, 10.456, 20.898], [4.943, 0.101, 18.659], [8.484, 2.37, 24.076], [6.622, 10.468, 20.746], [8.356, 2.778, 18.892], [6.738, 1.076, 24.45], [8.424, 5.345, 18.798], [3.215, 10.469, 20.698], [1.409, 6.576, 20.304], [4.976, 2.827, 18.882], [10.335, 9.392, 19.314], [9.042, 0.721, 16.384], [0.612, 8.629, 13.217], [9.383, 2.876, 13.909], [0.687, 5.799, 18.603], [3.474, 6.244, 13.386], [4.972, 9.673, 14.725], [9.352, 6.412, 16.065], [7.757, 9.521, 12.222], [3.504, 8.974, 16.954], [8.472, 4.985, 16.674], [0.614, 8.942, 15.797], [4.979, 5.071, 16.83], [9.818, 3.821, 16.989], [6.338, 1.35, 15.822], [4.867, 5.283, 18.803], [3.288, 7.652, 14.471], [3.415, 3.843, 19.352], [10.266, 8.036, 11.79], [10.257, 2.459, 20.477], [3.371, 1.465, 16.417], [7.63, 0.113, 15.711]]}, "structure_after_r2SCAN": {"cell_angstrom": [10.5, 10.5, 30.0], "elements": "O O O O O O Si Si O Si Si O Si Si O O O Si O O O O O Si O Si O O O O O O Si O O Si Si Si O Si O O O O Si O O O Si O O Si Si Si O Si O O O Si O Si O O O Si O O O Si O O O Hf O Hf O O Hf O O O O O Hf Hf O O O O O O Hf O Hf O O O O Hf O O O O O O Hf Hf Hf Hf O O Hf O O O Hf Hf O O O Hf O O O Hf Hf Hf O Hf O O O Hf Hf O O Hf O O O O O Hf O Mo O O O O Ga O O Ga O Ga O Ga O O O O Ga Ga O O Mo", "tags": "01001011010111000000111110000110010111011001010100001110001000111111111121122112221212221211211211112221111212112222212221212222212112111211211111111111111111111111111", "positions_angstrom": [[6.141, 8.973, 7.795], [0.924, 2.44, 12.668], [9.391, 1.949, 9.554], [10.166, 5.298, 6.749], [6.202, 4.989, 11.288], [6.963, 2.756, 8.907], [8.341, 3.19, 9.684], [2.606, 2.587, 15.62], [1.742, 6.793, 5.976], [4.814, 8.875, 10.907], [8.683, 5.002, 7.355], [8.812, 0.293, 11.616], [8.734, 3.746, 12.703], [3.653, 9.687, 13.41], [5.403, 3.307, 6.949], [3.148, 7.397, 8.153], [1.824, 9.548, 8.478], [3.17, 6.574, 6.749], [3.683, 3.306, 8.927], [4.172, 9.455, 9.544], [5.997, 9.733, 11.504], [-0.052, 0.375, 14.239], [8.357, 7.846, 11.6], [3.088, 3.765, 10.384], [5.277, 7.353, 10.602], [0.199, 6.823, 6.499], [8.494, 9.266, 7.071], [4.538, 7.1, 6.02], [6.724, 8.22, 5.499], [3.558, 2.754, 11.531], [10.015, 4.644, 12.279], [7.877, 6.436, 7.133], [0.592, 8.653, 9.065], [1.486, 3.912, 10.556], [10.077, 9.801, 9.548], [9.031, 0.423, 10.041], [0.68, 9.411, 14.329], [3.09, 7.172, 15.81], [7.638, 0.006, 9.309], [6.06, 4.459, 12.815], [6.336, 9.036, 16.78], [3.407, 5.007, 7.0], [8.854, 4.558, 8.928], [0.86, 7.728, 10.362], [5.357, 8.448, 6.438], [7.549, 4.558, 13.51], [4.016, 9.436, 6.78], [5.686, 2.88, 12.936], [8.147, 7.855, 6.289], [7.968, 3.675, 6.669], [6.979, 1.038, 6.962], [7.304, 10.127, 7.782], [4.187, 2.261, 12.934], [5.175, 5.8, 10.36], [4.966, 5.363, 13.555], [4.506, 4.257, 7.916], [0.11, 7.644, 7.901], [5.345, 5.358, 8.829], [1.852, 6.264, 16.293], [3.329, 9.028, 8.228], [9.567, 7.525, 5.521], [6.842, 2.643, 7.297], [8.113, 3.27, 11.291], [1.039, 2.585, 15.243], [3.658, 8.761, 12.076], [0.144, 1.948, 14.025], [1.94, 4.914, 12.998], [4.068, 0.686, 12.93], [3.674, 5.277, 10.81], [0.997, 3.981, 12.118], [2.253, 9.878, 14.21], [3.495, 2.854, 14.29], [9.737, 2.977, 24.217], [2.733, 8.656, 18.878], [0.727, -0.456, 18.591], [9.736, 9.668, 22.691], [4.486, 8.55, 22.404], [8.995, 7.83, 17.817], [4.517, 6.115, 20.033], [4.485, 5.828, 22.205], [4.486, 3.298, 22.395], [6.234, 2.978, 24.214], [2.75, 1.983, 20.436], [7.986, 8.553, 22.398], [4.472, 0.956, 20.115], [6.236, 4.416, 22.685], [9.738, 5.784, 24.156], [9.734, 0.534, 24.168], [6.222, 2.01, 20.423], [0.985, 8.548, 22.4], [1.114, 2.53, 18.588], [2.662, 4.69, 20.115], [0.985, 7.076, 23.788], [4.498, 6.462, 16.124], [4.285, -0.254, 16.297], [7.987, 3.303, 22.402], [9.788, 4.724, 20.581], [3.071, 3.725, 16.74], [6.317, 3.962, 16.588], [6.178, 8.836, 18.817], [4.494, 0.577, 22.207], [7.986, 5.83, 22.202], [2.733, 8.224, 24.219], [9.696, 7.373, 20.273], [6.274, 4.72, 20.564], [6.576, 7.226, 19.937], [6.287, 3.444, 18.847], [0.986, 1.829, 23.793], [8.079, 5.928, 20.138], [4.485, 7.077, 23.791], [2.67, 7.171, 20.278], [8.126, 9.785, 18.89], [9.738, 4.414, 22.685], [2.736, 5.781, 24.16], [0.99, 5.825, 22.202], [9.734, 8.225, 24.215], [2.736, 9.662, 22.69], [-0.029, 6.805, 16.586], [6.235, 5.784, 24.159], [6.236, 8.226, 24.217], [7.987, 0.582, 22.207], [1.009, 1.02, 20.094], [0.988, 3.296, 22.398], [0.941, 7.65, 18.549], [2.737, 2.975, 24.216], [2.737, 4.414, 22.686], [7.985, 7.08, 23.787], [4.487, 1.83, 23.789], [2.738, 0.533, 24.16], [7.97, 0.937, 20.123], [0.982, 0.576, 22.21], [4.498, 7.683, 18.777], [7.637, 9.633, 13.986], [6.236, 9.668, 22.692], [9.695, 3.405, 18.465], [9.793, 9.938, 20.618], [4.485, -0.334, 18.437], [7.986, 1.83, 23.794], [6.133, 9.97, 20.506], [7.862, 2.194, 18.562], [6.24, 0.535, 24.168], [7.956, 4.78, 18.561], [2.729, 9.948, 20.457], [0.947, 5.987, 19.964], [4.488, 2.417, 18.642], [9.846, 8.826, 19.042], [8.615, 0.235, 16.348], [0.36, 8.462, 13.106], [9.172, 2.64, 13.814], [0.179, 5.263, 18.253], [3.329, 5.968, 13.156], [4.732, 9.365, 14.585], [8.994, 5.911, 15.707], [7.661, 9.443, 12.095], [3.064, 8.591, 16.728], [8.019, 4.446, 16.034], [0.297, 8.573, 15.673], [4.656, 4.77, 16.597], [9.261, 3.279, 16.617], [5.952, 0.981, 15.788], [4.788, 4.965, 18.486], [2.954, 7.365, 14.209], [2.817, 3.274, 18.797], [10.107, 7.928, 11.619], [9.732, 1.961, 20.21], [2.999, 1.175, 16.3], [7.21, -0.291, 15.6]]}, "run_times": ["melt and quench of 2 cells with the learned potential PET-MAD, 64 runs (167 atoms): 2,276 to 6,122 s each on 4 vCPUs (AMD EPYC, Intel Xeon).", "r²SCAN relaxation, 128 runs (167 atoms): 87 to 890 s each on 16 vCPUs (AMD EPYC, Intel Xeon).", "HSE06 single point, 4 runs (167 atoms): 673 to 1,024 s each on 16 vCPUs (AMD EPYC, Intel Xeon)."]}